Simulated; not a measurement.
{"formula": "CuPO3", "space_group": "R-3", "property": "effective masses", "method": {"name": "r²SCAN without spin–orbit coupling or phonons, as the bare bands' conductivity masses, averaged over each edge's carriers at 300 K", "program": "The DFT code and BoltzTraP2 26.3.1", "known_error": "We have no test on bands as narrow as its holes', whose masses depend strongly on the functional, and whose real carriers often hop as small polarons, while in our tests the electrons' masses of 12 semiconductors were 8% off HSE06's."}, "notes": ["A carrier's mass is the harmonic mean over directions.", "The distance to the next band is the least at one k-point, among the states within 0.1 eV of the edge.", "A density-of-states mass gives the effective density of states at 300 K, and can lie under the conductivity mass where a band isn't parabolic.", "Values are capped at 50 mₑ. A heavier mass is only rough, and the interpolation's noise can make it far too light.", "Coordinates of k are in the reciprocal axes of the conventional cell.", "The remaining notes are on the crystal's structure and ground state.", "r²SCAN binds monovalent Cu in oxides too weakly against divalent Cu and the metal, by about 0.1 eV for each Cu atom in our test against measurement. So it makes Cu₂O unstable against CuO and Cu, though the real one is stable.", "r²SCAN puts Cu's and Ag's filled d levels too high, so such a compound's gap is typically 0.8 to 1.5 eV too narrow, and can close."], "values": {"electron_mass_mₑ": 0.97, "electron_masses_by_direction_mₑ": {"in the ab plane": 0.89, "along c": 1.2}, "electron_density_of_states_mass_mₑ": 0.95, "effective_density_of_conduction_states_at_300_K_per_cm3": 2.3e+19, "conduction_bottom_at": "Γ", "distance_to_the_next_conduction_band_eV": 0.68, "hole_mass_mₑ": 30, "hole_masses_by_direction_mₑ": {"in the ab plane": "over 50", "along c": 12}, "hole_density_of_states_mass_mₑ": 25, "effective_density_of_valence_states_at_300_K_per_cm3": 3.1e+21, "valence_top_at": "zone-boundary point k = (0, 1, 0.5)", "distance_to_the_next_valence_band_eV": 0.0}, "structure": {"cell": {"a": 16.677, "c": 5.736}, "sites": [["Cu", "18f", 0.0237, 0.4109, 0.0196], ["P", "18f", 0.0514, 0.8511, 0.9883], ["O", "18f", 0.0404, 0.8002, 0.7665], ["O", "18f", 0.0422, 0.1541, 0.9279], ["O", "18f", 0.0718, 0.5746, 0.8629]], "relaxed_in": "r²SCAN", "starting_structure": "a calculated one from the Alexandria database"}, "ground_state": {"method": "r²SCAN", "program": "dft", "energy_above_hull_meV_per_atom": 73, "magnetic_order": "none"}, "notes_on_the_results": {"notes": ["Holes, whose edge lies at the zone-boundary point k = (0, 1, 0.5): 120 mₑ in the ab plane and 11.9 along c, with a harmonic mean of 29.7. Their density-of-states mass, with all bands and valleys, is 25.0 mₑ. Two bands meet at the edge, to within 5 meV."]}, "run_times": {"this_property": ["r²SCAN single point with band energies, 5 runs (30 atoms, 28 k-points): from 13 s (bands at 22 k-points) to 73 s (bands at 320 k-points) on 16 vCPUs (AMD EPYC), summing to 3.6 min.", "BoltzTraP2, band interpolation and Boltzmann transport (30 atoms, 5 bands, 296 irreducible k-points): 3 s on 4 vCPUs (Intel Xeon).", "Together these used 58 vCPU-minutes."]}}